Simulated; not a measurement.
{"material": "BaIn2", "space_group": "Imma (74)", "method": "Plane-wave PAW DFT in our DFT code, on a perfect, fully ordered crystal, which may really be disordered, or stable only at another pressure or temperature. The main method, r²SCAN, relaxed it at 0 K within its space group, and searched its primitive cell for a lower electronic or magnetic state. Its Fermi surface is in r²SCAN, PBEsol, LAK (the meta-GGA of Lebeda, Aschebrock and Kümmel), HSE06 and r²SCAN with spin–orbit coupling, all from that structure and any moments, with no further search. Spin–orbit coupling is left out unless it's named. The interpolated bands were cut into sheets at a row of energies, for a thermal mean at 295 K, and Chambers's formula was summed over the electrons' semiclassical orbits on them, without magnetic breakdown. Except in any section on phonons, the scattering isn't calculated. Every state is assumed to have either the same mean free path λ or the same relaxation time, whose size then cancels from the weak-field Hall coefficient.", "definitions": "The Hall tensor R is that of E = (R B) × J, and is negative for electrons. Its mean is a third of its trace. The Hall density is 1/|eR|, from that mean, and counts the carriers only for a single round pocket. ρλ is the resistivity times an equal path, and its mean is that of the mean conductivity. The Hall mobility is the size of the mean R over the mean resistivity, so in an anisotropic metal it mixes directions. It's left out where the anisotropy is extreme, or puts it above the mobility for every choice of axes. The ballistic conductance is per area of the named plane. x lies along a, y in the plane of a and b, and z at right angles to both.", "tests": "Our tests, as shares of a Hall tensor's largest component (or of 0.5e-10 m³/C, if that is more), for assumed scattering: in the main method, finer meshes and sheets moved about 4,000 metals' tensors at 0 K by a median 0.3%, about one in 100 by over 10%, and the worst by 56%. Our own sum over the triangles stands in for the orbits where the usual sheets failed, where ρλ differs over tenfold between directions, or where the tensors at 0 and 295 K lie very far apart. In PBEsol, VASP with BoltzTraP2 repeated 131 cells of up to 8 atoms within a median 2.5% for equal paths and 5% for equal times, though a tenth were over about 20% off, and the worst 73%. The finer settings moved the mean transverse magnetoresistance at 100 T nm by a median 0.3% of itself and up to 20%, where it's over 0.001%. HSE06's k-mesh is twice as coarse as the others', and neither it nor the phonons' meshes were tested.", "lab_check": "Our Hall coefficients missed their lab check, which was fixed beforehand for equal paths. In 15 nonmagnetic compounds at room temperature, two of them silicides and none an aluminide, the main method's differed from the measured ones by a median 59%, with one sign wrong, and 5 of 14 elements' signs were wrong too. For equal times the compounds' differed by 57%, with no sign wrong. With the phonons' own scattering they differed by 39%, with no sign wrong, in the 14 that gave a value. Most of the measurements are of films or were read off figures, and three doubtful ones were left out. Other studies of three of our worst misses, which we looked for only afterwards, differ from those used by up to tenfold and lie nearer to ours, so these figures may overstate our errors up to twofold.", "doubts": ["Some of these results are doubtful; see the notes after them."], "with_the_phonons'_scattering": "Its phonons weren't calculated, so its stability is unchecked too.", "Hall_coefficient_at_295_K_for_assumed_scattering_1e-10_m3_C": {"r²SCAN": {"equal_mean_free_paths": {"field along a": 9.1, "field along b": 15.5, "field along c": 4.06, "mean": 9.55}, "equal_relaxation_times": {"field along a": 0.707, "field along b": 14.2, "field along c": 3.78, "mean": 6.23}}, "PBEsol": {"equal_mean_free_paths": {"field along a": 3.61, "field along b": 8.17, "field along c": 2.96, "mean": 4.91}, "equal_relaxation_times": {"field along a": -3.39, "field along b": -0.526, "field along c": -3.9, "mean": -2.61}}, "LAK": {"equal_mean_free_paths": {"field along a": 15.6, "field along b": 14.9, "field along c": 6.0, "mean": 12.2}, "equal_relaxation_times": {"field along a": 12.1, "field along b": 42.4, "field along c": 19.0, "mean": 24.5}}, "HSE06": {"equal_mean_free_paths": {"field along a": 8.26, "field along b": 17.2, "field along c": 2.39, "mean": 9.28}, "equal_relaxation_times": {"field along a": 1.9, "field along b": 34.4, "field along c": 5.7, "mean": 14.0}}, "r²SCAN with spin–orbit coupling": {"equal_mean_free_paths": {"field along a": 8.21, "field along b": 16.4, "field along c": 3.98, "mean": 9.54}, "equal_relaxation_times": {"field along a": -1.01, "field along b": 16.0, "field along c": 3.43, "mean": 6.15}}}, "its_mean_for_equal_paths": {"sign": "All 5 methods with a value have it positive, though they share that assumption.", "range_across_methods_1e-10_m3_C": 7.29, "as_percent_of_their_mean_size": 80.0, "equal_times_give_the_opposite_sign_in": ["PBEsol"]}, "from_that_mean": {"r²SCAN": {"sign": "as of holes", "Hall_density_1e22_per_cm3": 0.653, "Hall_density_per_atom": 0.213, "Hall_mobility_for_each_nm_of_path_cm2_V_s": 1.55}, "LAK": {"sign": "as of holes", "Hall_density_1e22_per_cm3": 0.512, "Hall_density_per_atom": 0.167, "Hall_mobility_for_each_nm_of_path_cm2_V_s": 1.79}, "HSE06": {"sign": "as of holes", "Hall_density_1e22_per_cm3": 0.673, "Hall_density_per_atom": 0.219, "Hall_mobility_for_each_nm_of_path_cm2_V_s": 1.4}, "r²SCAN with spin–orbit coupling": {"sign": "as of holes", "Hall_density_1e22_per_cm3": 0.655, "Hall_density_per_atom": 0.214, "Hall_mobility_for_each_nm_of_path_cm2_V_s": 1.52}}, "by_band_in_r²SCAN_for_equal_paths": {"about": "The bands near the Fermi level, upwards in energy, but for those with next to no part. Two that a screw axis sticks together on a face of the zone count as one.", "bands": [{"percent_of_the_conductivity": 1.9, "part_of_the_mean_Hall_coefficient_1e-10_m3_C": 3.16}, {"percent_of_the_conductivity": 50.0, "part_of_the_mean_Hall_coefficient_1e-10_m3_C": 39.1}, {"percent_of_the_conductivity": 48.0, "part_of_the_mean_Hall_coefficient_1e-10_m3_C": -32.7}]}, "magnetoresistance": {"about": "The rise of the resistivity in a field, in % and to no finer than 0.001, for equal paths. It depends only on the field times the path. A mean is over fields and currents along x, y and z. These values have no lab check.", "transverse_mean": {"r²SCAN": {"100 T nm": 4.2, "1000 T nm": 140.0}, "PBEsol": {"100 T nm": 3.5, "1000 T nm": 120.0}, "LAK": {"100 T nm": 4.5, "1000 T nm": 160.0}, "HSE06": {"100 T nm": 4.4, "1000 T nm": 160.0}, "r²SCAN with spin–orbit coupling": {"100 T nm": 4.0, "1000 T nm": 140.0}}, "longitudinal_mean": {"r²SCAN": {"100 T nm": 2.0, "1000 T nm": 33.0}, "PBEsol": {"100 T nm": 1.9, "1000 T nm": 38.0}, "LAK": {"100 T nm": 1.9, "1000 T nm": 28.0}, "HSE06": {"100 T nm": 1.9, "1000 T nm": 28.0}, "r²SCAN with spin–orbit coupling": {"100 T nm": 1.9, "1000 T nm": 32.0}}, "in_r²SCAN_at_100_T_nm": {"field along x": {"current along x": 1.0, "current along y": 3.4, "current along z": 2.9}, "field along y": {"current along x": 5.0, "current along y": 2.7, "current along z": 5.2}, "field along z": {"current along x": 3.8, "current along y": 4.8, "current along z": 2.3}}}, "Fermi_surface": {"r²SCAN": {"rho_lambda_1e-16_ohm_m2": {"along a": 43.4, "along b": 84.5, "along c": 71.5, "mean": 61.4}, "mean_speed_1e5_m_s": 5.86, "ballistic_conductance_1e15_S_m2": {"(001)": 0.106, "(100)": 0.148, "(010)": 0.0947, "(110)": 0.14, "(101)": 0.143, "(011)": 0.106, "(111)": 0.134}}, "PBEsol": {"rho_lambda_1e-16_ohm_m2": {"along a": 36.6, "along b": 66.6, "along c": 61.8, "mean": 51.2}, "mean_speed_1e5_m_s": 5.84, "ballistic_conductance_1e15_S_m2": {"(001)": 0.124, "(100)": 0.176, "(010)": 0.119, "(110)": 0.167, "(101)": 0.17, "(011)": 0.127, "(111)": 0.161}}, "LAK": {"rho_lambda_1e-16_ohm_m2": {"along a": 47.6, "along b": 99.2, "along c": 76.5, "mean": 68.0}, "mean_speed_1e5_m_s": 5.99, "ballistic_conductance_1e15_S_m2": {"(001)": 0.0974, "(100)": 0.134, "(010)": 0.0819, "(110)": 0.126, "(101)": 0.13, "(011)": 0.0955, "(111)": 0.122}}, "HSE06": {"rho_lambda_1e-16_ohm_m2": {"along a": 47.6, "along b": 90.2, "along c": 76.2, "mean": 66.3}, "mean_speed_1e5_m_s": 6.41, "ballistic_conductance_1e15_S_m2": {"(001)": 0.0983, "(100)": 0.135, "(010)": 0.0879, "(110)": 0.128, "(101)": 0.132, "(011)": 0.099, "(111)": 0.124}}, "r²SCAN with spin–orbit coupling": {"rho_lambda_1e-16_ohm_m2": {"along a": 44.4, "along b": 85.8, "along c": 73.6, "mean": 62.8}, "mean_speed_1e5_m_s": 5.75, "ballistic_conductance_1e15_S_m2": {"(001)": 0.103, "(100)": 0.144, "(010)": 0.0927, "(110)": 0.137, "(101)": 0.14, "(011)": 0.104, "(111)": 0.132}}}, "at_0_K": {"Hall_coefficient_1e-10_m3_C": {"r²SCAN": {"equal_mean_free_paths": {"field along a": 9.84, "field along b": 20.4, "field along c": 5.42, "mean": 11.9}, "equal_relaxation_times": {"field along a": -1.05, "field along b": 16.1, "field along c": 4.45, "mean": 6.49}}, "PBEsol": {"equal_mean_free_paths": {"field along a": 4.48, "field along b": 7.49, "field along c": 4.65, "mean": 5.54}, "equal_relaxation_times": {"field along a": -3.87, "field along b": -0.486, "field along c": -3.57, "mean": -2.64}}, "LAK": {"equal_mean_free_paths": {"field along a": 8.28, "field along b": 23.4, "field along c": 6.75, "mean": 12.8}, "equal_relaxation_times": {"field along a": 6.69, "field along b": 44.2, "field along c": 19.2, "mean": 23.4}}, "HSE06": {"equal_mean_free_paths": {"field along a": 5.12, "field along b": 27.1, "field along c": 4.99, "mean": 12.4}, "equal_relaxation_times": {"field along a": -2.17, "field along b": 36.3, "field along c": 5.83, "mean": 13.3}}, "r²SCAN with spin–orbit coupling": {"equal_mean_free_paths": {"field along a": 8.27, "field along b": 23.0, "field along c": 3.81, "mean": 11.7}, "equal_relaxation_times": {"field along a": -3.17, "field along b": 17.8, "field along c": 3.69, "mean": 6.1}}}, "largest_change_of_a_component_with_finer_meshes_and_sheets_in_r²SCAN": {"equal_mean_free_paths": {"1e-10_m3_C": 0.048, "percent_of_the_largest_component": 0.2}, "equal_relaxation_times": {"1e-10_m3_C": 0.047, "percent_of_the_largest_component": 0.3}}}, "copper_calculated_likewise": {"Hall_coefficient_at_295_K_1e-10_m3_C": {"with_the_phonons'_scattering": {"r²SCAN": -0.399, "PBEsol": -0.389, "RPBE": -0.477}, "equal_mean_free_paths": {"r²SCAN": -0.357, "PBEsol": -0.358, "LAK": -0.35, "HSE06": -0.375}, "equal_relaxation_times": {"r²SCAN": -0.452, "PBEsol": -0.453, "LAK": -0.444, "HSE06": -0.472}}, "transverse_magnetoresistance_at_100_T_nm_percent": {"r²SCAN": 0.027, "PBEsol": 0.027, "LAK": 0.027, "HSE06": 0.028}}, "structure_in_r²SCAN": {"conventional_cell": {"lengths_A": [5.2795, 8.6083, 8.6158], "angles_deg": [90.0, 90.0, 90.0]}, "primitive_vectors_A": [[-2.6398, 4.3042, 4.3079], [2.6398, -4.3042, 4.3079], [2.6398, 4.3042, -4.3079]], "fractional_sites": [["Ba", 0.2975, 0.0475, 0.25], ["Ba", 0.7025, 0.9525, 0.75], ["In", 0.7293, 0.6607, 0.0686], ["In", 0.0921, 0.6607, 0.4314], ["In", 0.9079, 0.3393, 0.5686], ["In", 0.2707, 0.3393, 0.9314]]}, "notes_on_the_results": {"doubts": ["In r²SCAN its bands' parts of the mean Hall coefficient for equal paths nearly cancel, so unequal scattering could change even its sign."]}, "run_times": ["r²SCAN relaxation of the crystal, with a search for lower electronic states, in our DFT code (6 atoms): 567 s on 32 vCPUs (AMD EPYC 9755).", "r²SCAN Fermi sheets at 295 K, with their orbits in a magnetic field, in our DFT code (6 atoms): 319 s on 16 vCPUs (Intel Xeon).", "r²SCAN Fermi sheets at 0 K, with their orbits in a magnetic field, in our DFT code, 2 runs (6 atoms): 48 to 56 s each on 16 vCPUs (AMD EPYC, Intel Xeon).", "PBEsol Fermi sheets at 295 K, with their orbits in a magnetic field, in our DFT code (6 atoms): 245 s on 16 vCPUs (Intel Xeon).", "PBEsol Fermi sheets at 0 K, with their orbits in a magnetic field, in our DFT code (6 atoms): 58 s on 16 vCPUs (Intel Xeon).", "LAK Fermi sheets at 295 K, with their orbits in a magnetic field, in our DFT code (6 atoms): 110 s on 16 vCPUs (Intel Xeon).", "LAK Fermi sheets at 0 K, with their orbits in a magnetic field, in our DFT code (6 atoms): 98 s on 16 vCPUs (Intel Xeon).", "HSE06 Fermi sheets at 295 K, with their orbits in a magnetic field, in our DFT code (6 atoms): 109 s on 16 vCPUs (Intel Xeon).", "HSE06 Fermi sheets at 0 K, with their orbits in a magnetic field, in our DFT code (6 atoms): 106 s on 16 vCPUs (AMD EPYC 9755).", "r²SCAN with spin–orbit coupling Fermi sheets at 295 K, with their orbits in a magnetic field, in our DFT code (6 atoms): 183 s on 16 vCPUs (Intel Xeon).", "r²SCAN with spin–orbit coupling Fermi sheets at 0 K, with their orbits in a magnetic field, in our DFT code (6 atoms): 173 s on 16 vCPUs (Intel Xeon)."]}